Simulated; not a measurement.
{"formula": "Ir3ZnAl2", "space_group": "P4/mmm", "property": "plasma frequency and Fermi velocity", "method": {"name": "r²SCAN", "program": "The DFT code and BoltzTraP2 26.3.1", "known_error": "In our tests on 28 metals, its plasma frequencies missed the measured ones by 13% in the median and were mostly too high, most of all in the magnets Fe and FeSn, at 1.7 and 2.6 times the measured."}, "notes": ["BoltzTraP2 interpolated the bands from 234 irreducible k-points. The sums over the Fermi surface are at 300 K, without spin–orbit coupling. The plasma frequency is Drude's, unscreened. All electrons are taken to have one mean free path λ, which isn't calculated. Correlations that make electrons heavier are left out."], "values": {"plasma_frequency_eV": 5.84, "rms_fermi_velocity_1e5_m_per_s": 10.4, "resistivity_times_mean_free_path_1e-16_ohm_m2": 15.3, "lowest_plasma_frequency_eV": 5.11, "highest_plasma_frequency_eV": 6.17, "resistivity_times_mean_free_path_along_best_axis_1e-16_ohm_m2": 13.7, "resistivity_times_mean_free_path_along_worst_axis_1e-16_ohm_m2": 20.2}, "structure": {"cell": {"a": 2.991, "c": 9.003}, "sites": [["Ir", "1a", 0, 0, 0], ["Ir", "2g", 0, 0, 0.3286], ["Zn", "1d", 0.5, 0.5, 0.5], ["Al", "2h", 0.5, 0.5, 0.1698]], "relaxed_in": "r²SCAN", "starting_structure": "a calculated one from the Alexandria database"}, "ground_state": {"method": "r²SCAN", "program": "dft", "energy_above_hull_meV_per_atom": 0, "magnetic_order": "none"}, "notes_on_the_results": {"notes": ["The plasma frequency is 6.17 eV in the ab plane and 5.11 along c, with a root mean square of 5.84. On their own k-mesh, these sums have 0.16 states per eV and atom at the Fermi level.", "The resistivity times λ is 13.7 × 10⁻¹⁶ Ω m² in the ab plane and 20.2 along c, with a harmonic mean of 15.3."]}, "run_times": {"this_property": ["r²SCAN single point with band energies, 3 runs (6 atoms, 486 k-points): from 10 s (bands at 105 k-points) to 15 s (bands at 234 k-points) on 4 vCPUs (AMD EPYC), summing to 39 s.", "BoltzTraP2, band interpolation and Boltzmann transport, 2 runs (6 atoms, 7 bands): 15 s (234 irreducible k-points) and 18 s (105 irreducible k-points) on 4 vCPUs (AMD EPYC).", "Together these used 4.8 vCPU-minutes."]}}